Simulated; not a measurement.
{"formula": "CaSn4Se6", "space_group": "P1", "property": "relaxed structure and formation energy", "method": {"name": "r²SCAN+rVV10", "program": "dft"}, "notes": ["DFT took every step of the relaxation. No distortion of lower symmetry was looked for, except any that an order of spins or orbitals brings, so the crystal may be unstable against one.", "The values with spin–orbit coupling rest on a further run, with no atom moved. All the others leave it out.", "The hull is built from a list of measured and predicted phases of these elements, in the same method. Most of those were relaxed by a learned potential and then loosely by DFT, which in a few left the potential's cell as it was.", "A label such as Sn1 counts that element's sites, in the structure's order.", "The formation energy is relative to fcc Ca, grey Sn and trigonal Se.", "Our list of phases has no other structure of this formula, so none was compared."], "caution": "Some of these results are doubtful; see the notes after them.", "values": {"formation_energy_eV_per_atom": -0.688, "energy_above_hull_meV_per_atom": 118, "cohesive_energy_eV_per_atom": 3.62, "band_gap_eV": 0.56, "gap_is_direct": false, "least_direct_gap_eV": 0.97, "density_g_per_cm3": 5.24, "volume_Å3_per_atom": 28.5, "magnetic_order": "none", "formation_energy_with_spin_orbit_eV_per_atom": -0.682, "band_gap_with_spin_orbit_eV": 0.51, "least_direct_gap_with_spin_orbit_eV": 0.84, "dimensions_of_bonding": 3, "is_polar": true, "nearest_neighbours_Å": {"Sn–Se": 2.48, "Ca–Se": 2.94}, "neighbours": {"Ca": "6 Se at 2.94 to 3.09 Å and 1 Sn at 3.46 Å", "Sn1": "6 Se (3 at 2.72 to 2.79 and 3 at 3.34 to 3.43 Å) and 1 Ca at 3.46 Å [1 more Se at 4.02 Å]", "Sn2": "6 Se at 2.81 to 3.18 Å [SnSe₆ octahedron, uneven bonds, angles 80 to 101°]", "Sn3": "6 Se (3 at 2.73 to 2.87 and 3 at 3.28 to 3.42 Å)", "Sn4": "4 Se at 2.48 to 2.62 Å [SnSe₄, with angles of 95 to 143°]", "Se1": "5 Sn at 2.72 to 3.34 Å and 1 Ca at 3.02 Å", "Se2": "4 Sn at 2.60 to 3.18 Å", "Se3": "2 Sn at 2.73 and 2.81 Å and 2 Ca at 3.01 and 3.08 Å", "Se4": "5 Sn (3 at 2.62 to 2.87 and 2 at 3.41 to 3.42 Å)", "Se5": "4 Sn (1 at 2.59 and 3 at 2.93 to 3.28 Å) and 1 Ca at 2.94 Å", "Se6": "2 Sn at 2.48 and 3.43 Å and 2 Ca at 3.08 and 3.09 Å"}, "shortest_distances_of_other_pairs_Å": {"Sn–Sn": 3.9}, "lowest_mixture_of_other_formulas": [{"formula": "SnSe", "space_group": "Pnma", "share_of_atoms": 0.545, "formation_energy_eV_per_atom": -0.478, "structure_is_from": "the Materials Project"}, {"formula": "SnSe2", "space_group": "P-3m1", "share_of_atoms": 0.273, "formation_energy_eV_per_atom": -0.443, "structure_is_from": "the Materials Project"}, {"formula": "CaSe", "space_group": "Fm-3m", "share_of_atoms": 0.182, "formation_energy_eV_per_atom": -2.337, "structure_is_from": "the Materials Project"}], "energy_above_that_mixture_meV_per_atom": 118}, "structure": {"cell": {"a": 6.044, "b": 6.057, "c": 9.244, "alpha": 96.78, "beta": 110.47, "gamma": 92.47}, "sites": [["Ca", "1a", 0, 0, 0], ["Sn", "1a", 0.1033, 0.4103, 0.3163], ["Sn", "1a", 0.3164, 0.9596, 0.6809], ["Sn", "1a", 0.628, 0.8742, 0.2767], ["Sn", "1a", 0.7491, 0.5064, 0.6634], ["Se", "1a", 0.1097, 0.86, 0.3183], ["Se", "1a", 0.3076, 0.4304, 0.6344], ["Se", "1a", 0.5123, 0.0614, 0.0078], ["Se", "1a", 0.6843, 0.3467, 0.3747], ["Se", "1a", 0.7865, 0.932, 0.6579], ["Se", "1a", 1.0043, 0.488, 0.9379]], "relaxed_in": "r²SCAN+rVV10", "before_relaxation": {"source": "a calculated one from the Alexandria database", "space_group": "P1", "cell": {"a": 6.071, "b": 6.136, "c": 9.319, "alpha": 95.04, "beta": 108.95, "gamma": 91.49}, "sites": [["Ca", "1a", 0, 0, 0], ["Sn", "1a", 0.1386, 0.4454, 0.3174], ["Sn", "1a", 0.3278, 0.9841, 0.689], ["Sn", "1a", 0.6399, 0.9213, 0.2993], ["Sn", "1a", 0.7544, 0.5312, 0.6659], ["Se", "1a", 0.1615, 0.8959, 0.3208], ["Se", "1a", 0.3106, 0.4614, 0.6342], ["Se", "1a", 0.5067, 0.0531, 0.0084], ["Se", "1a", 0.7006, 0.3965, 0.377], ["Se", "1a", 0.8056, 0.9571, 0.6651], ["Se", "1a", 0.9988, 0.4893, 0.9374]]}}, "notes_on_the_results": {"notes": ["With a gap as narrow as this crystal's, r²SCAN+rVV10 can put the wrong valley lowest, as it does in Ge.", "Through its 6 Se, Ca shares edges with 7 Sn, and corners with 4 Ca (Ca–Se–Ca 158 to 166°) and 3 Sn. Through its 4 to 6 Se, each Sn shares edges with 1 to 2 Ca and 3 to 7 Sn, and corners with 0 to 1 Ca and 5 to 7 Sn (Sn–Se–Sn 95 to 179°).", "Started from a learned potential's guess instead, DFT relaxes the crystal into another form, which isn't clearly lower.", "No moments survive from a start with parallel spins.", "The band gap is indirect, from a point near k = (−0.5, 0.43, 0.07) to a point near k = (−0.09, 0.06, 0.3). The least direct gap lies at a point near k = (−0.5, 0.4, 0.21). Here k is in the reciprocal axes of the conventional cell.", "At its size, the gap in r²SCAN+rVV10 is typically 20 to 40% too narrow, by our tests, and can be under half the real one."], "on_the_method": {"known_error": "On compounds with a large volume per atom in our tests, it missed measured formation enthalpies by 0.06 eV per atom and volumes by 1.7% on average. Its competing phases and elements may have used any of our builds. Put on one zero, their energies agreed within 0.13 meV per atom in nine of ten, but about one magnetic run in fifty ended in another state."}}, "run_times": {"relaxation_and_ground_state": ["The learned potential PET-MAD, first guess at the structure, which DFT may not use (11 atoms): 12 s on 4 vCPUs (AMD EPYC).", "r²SCAN+rVV10 single point, 4 runs (11 atoms): from 11 s (36 k-points, spin-polarised) to 19 s (144 k-points) on 16 vCPUs (AMD EPYC), summing to 57 s.", "r²SCAN+rVV10 single point (11 atoms, 48 k-points): 24 s on 4 vCPUs (AMD EPYC).", "r²SCAN+rVV10 relaxation, 3 runs (11 atoms): from 21 s (36 k-points, 10 steps) to 32 s (72 k-points, 9 steps) on 16 vCPUs (AMD EPYC), summing to 81 s.", "r²SCAN+rVV10 single point with band energies, 5 runs (11 atoms, 75 k-points): from 13 s (bands at 15 k-points) to 43 s (bands at 261 k-points) on 16 vCPUs (AMD EPYC), summing to 1.7 min.", "r²SCAN+rVV10+SOC single point with band energies (11 atoms, 48 k-points, bands at 17 k-points): 32 s on 16 vCPUs (AMD EPYC).", "Together these used 75 vCPU-minutes."]}}